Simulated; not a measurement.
{"formula": "Y2Ga5Al", "space_group": "I4/mmm", "property": "relaxed structure and formation energy", "method": {"name": "r²SCAN", "program": "dft", "known_error": "On alloys and other crystals with few anions or none in our tests, it missed measured formation enthalpies by 0.05 eV per atom and volumes by 1.5% on average. Its competing phases and elements may have used any of our builds. Put on one zero, their energies agreed within 0.13 meV per atom in nine of ten, but about one magnetic run in fifty ended in another state."}, "notes": ["A learned potential took the relaxation's first steps, and DFT finished it. No distortion of lower symmetry was looked for, except any that an order of spins or orbitals brings, so the crystal may be unstable against one.", "The hull is built from a list of measured and predicted phases of these elements, in the same method. Most of those were relaxed by a learned potential and then loosely by DFT, which in a few left the potential's cell as it was.", "In our tests the cohesive energies of 22 transition metals missed by 0.4 eV per atom on average, and a compound carries its elements' errors in proportion.", "The states at the Fermi level are averaged over about 0.1 eV.", "A label such as Ga1 counts that element's sites, in the structure's order.", "The formation energy is relative to hcp Y (ferromagnetic in r²SCAN, unlike the real metal; the moments lower that metal by about 40 meV per Y atom), α-Ga and fcc Al.", "Our list of phases has no other structure of this formula, so none was compared."], "values": {"formation_energy_eV_per_atom": -0.515, "energy_above_hull_meV_per_atom": 71, "cohesive_energy_eV_per_atom": 3.77, "band_gap_eV": 0.0, "states_at_fermi_level_per_eV_per_atom": 0.43, "unenhanced_sommerfeld_coefficient_mJ_per_K2_per_mol_of_atoms": 1.01, "density_g_per_cm3": 6.01, "volume_Å3_per_atom": 19.12, "magnetic_order": "none", "dimensions_of_bonding": 3, "is_polar": false, "nearest_neighbours_Å": {"Ga–Al": 2.99, "Ga–Ga": 2.99, "Y–Ga": 2.99}, "neighbours": {"Y": "10 Ga (8 at 2.99 and 2 at 3.02 Å) and 2 Al at 3.02 Å [cuboctahedron]", "Ga1": "8 Ga at 2.99 Å and 4 Y at 3.02 Å [cuboctahedron]", "Ga2": "6 Ga (2 at 2.99 and 4 at 3.02 Å), 4 Y at 2.99 Å and 2 Al at 2.99 Å [cuboctahedron]", "Al": "8 Ga at 2.99 Å and 4 Y at 3.02 Å [cuboctahedron]"}, "lowest_mixture_of_other_formulas": [{"formula": "Y2Ga5", "space_group": "C2/m", "share_of_atoms": 0.875, "formation_energy_eV_per_atom": -0.669, "structure_is_by_analogy": true}, {"formula": "Al", "share_of_atoms": 0.125}], "energy_above_that_mixture_meV_per_atom": 71}, "structure": {"cell": {"a": 6.036, "c": 8.398}, "sites": [["Y", "4c", 0, 0.5, 0], ["Ga", "2a", 0, 0, 0], ["Ga", "8f", 0.25, 0.25, 0.25], ["Al", "2b", 0, 0, 0.5]], "relaxed_in": "r²SCAN", "before_relaxation": {"source": "a calculated one from the Alexandria database", "space_group": "I4/mmm", "cell": {"a": 6.067, "c": 8.44}, "sites": [["Y", "4c", 0, 0.5, 0], ["Ga", "2a", 0, 0, 0], ["Ga", "8f", 0.25, 0.25, 0.25], ["Al", "2b", 0, 0, 0.5]]}}, "notes_on_the_results": {"notes": ["The relaxed crystal is itself among the listed phases, one from Alexandria.", "No moments survive from a start with parallel spins."]}, "run_times": {"relaxation_and_ground_state": ["The learned potential PET-MAD, first guess at the structure, which DFT may not use (8 atoms): 12 s on 4 vCPUs (AMD EPYC).", "r²SCAN single point, 4 runs (8 atoms): from 6 s (192 k-points, light settings) to 12 s (600 k-points) on 4 vCPUs (AMD EPYC), summing to 33 s.", "r²SCAN relaxation, 2 runs (8 atoms, 4 steps): 8 s (7×7×7 k-mesh) and 9 s (600 k-points) on 16 vCPUs (AMD EPYC).", "r²SCAN single point with band energies (8 atoms, 7×7×7 k-mesh, bands at 145 k-points): 19 s on 4 vCPUs (AMD EPYC).", "Together these used 8.8 vCPU-minutes."]}}